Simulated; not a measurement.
{"property": "adsorption energy", "adsorbate": "GaMe3", "adsorbate_name": "trimethylgallium", "adsorbate_formula": "C3H9Ga", "surface": "bare rutile TiO₂(110)", "series": ["Adsorption of the compounds MMe3 on bare rutile TiO₂(110), changing the central atom M", "Adsorption of GaMe3 on the bare (110) faces of rutile oxides, changing the metal", "Adsorption of GaMe3 on bare TiO₂ and SrTiO₃, changing the form and face", "Adsorption of GaMe3 on rutile TiO₂(110), changing how the surface is ended"], "definition": "The energy of the slab with one adsorbate, less those of the relaxed clean slab and the free adsorbate, so that a negative one means binding. It has no zero-point, thermal or spin–orbit term.", "method": "Plane-wave PAW DFT, with a dipole correction and Gaussian smearing of 0.01 eV, extrapolated to none. r²SCAN+rVV10 relaxed the slabs at a cutoff of 570 eV with a shifted 2×2 mesh. rev-vdW-DF2, RPBE-D3, HSE06-D3 and ωB97M-V are self-consistent single points on those structures, at 510 eV (570 for ωB97M-V). D3 is the dftd3 library's, with zero damping for RPBE and Becke–Johnson damping for HSE06. The free adsorbate is in a box, at Γ, relaxed from a conformer that the learned potential OrbMol chose. The DFT code's cutoffs are the middle of a smooth edge, and its single points have its search for lower electronic states. The slab's runs have no spin, and that with the adsorbate was tested for a magnetic state.", "slab": "The slab was cut from the bulk crystal, with 3 trilayers, of which the lowest is held. Its back has split water, which stands in for the crystal below. Its cell has 78 O, 12 H and 36 Ti, and one adsorbate on one side, which is 0.87 per nm².", "search": "The learned potential PET-MAD with D3 and another learned potential proposed poses from 240 starts and 48 further moves. DFT took a few steps in 12 trials, and went on to relax 6. The search was for the whole molecule, and didn't look for its reactions, whose products may lie much lower. Starts were put in contact, so a barrier may lie between the gas and a structure here.", "known_errors": "Against 25 measured energies of small molecules on bare MgO, TiO₂ and ZnO, r²SCAN+rVV10 passed our check. It missed them by 0.12 eV on average (20% of their mean), always binding too strongly, and changes between like cases by 0.08 eV (23%). The other methods' errors in the energies were 9% in rev-vdW-DF2, 17% in RPBE-D3, 24% in HSE06-D3 and 19% in ωB97M-V. None of those adsorbates had Ga, so this case counts as unchecked. In 76 adsorptions of molecules on silicon and, less often, its oxide and nitride, mostly weak ones, the mean differences from our values corrected to CCSD(T) were 8% (0.05 eV) for r²SCAN+rVV10, 10% for rev-vdW-DF2, 12% for ωB97M-V, 15% for RPBE-D3 and 17% for HSE06-D3. In 70 random cases, two searches that were at least as thorough as this one differed by over 0.05 eV in five (by up to 1.2 eV, or about 50%), and in a sixth only one of them found a minimum with the molecule whole. So a lower structure is missed in a few per cent or more. In 25 cases, 1.3 to 2 times the area moved the energy by 0.02 eV on average (1%), and 0.19 at most. In 27 cases on nine crystalline faces, a slab half as thick again moved it by 0.01 eV on average (1%) and 0.08 at most, but on rutile TiO₂(110) the thickness moved it by up to 0.3 eV (12%).", "notes": ["Binding on this face swings with the number of layers. On the bare slab, split water is bound about 0.1 eV (8%) more strongly than the mean for six and seven layers, and NH₃ within 2% of it. The slab's highest filled level lies in its lower half, about 0.3 eV inside the upper half's gap."], "doubts": ["Some of these results are doubtful; see the notes after them."], "adsorption_energy_eV": {"r²SCAN+rVV10": -0.89, "rev-vdW-DF2": -0.59, "RPBE-D3": -0.66, "HSE06-D3": -1.0, "ωB97M-V": -0.89}, "agreement": "The 5 functionals agree on the sign. They span 0.41 eV, or 46% of r²SCAN+rVV10's value.", "lower_product_from_another_start": {"about": "So in r²SCAN+rVV10 the whole adsorbate is at best metastable. The barrier to this wasn't calculated and may be high, and other products may lie lower.", "mesh": "This state may have a partly filled band, so it and the clean slab also had single points with a shifted 4×4 mesh. Those move its energy in r²SCAN+rVV10 only by 0.01 eV (1% of the first value), and the first mesh's values are kept.", "binding": "It is split into C2H6Ga (bonded to the surface's O) and CH3 (bonded to the surface's O). Within the adsorbate 1 Ga–C bond opened.", "energy_from_the_same_zero_eV": {"r²SCAN+rVV10": -1.44, "rev-vdW-DF2": -1.39, "RPBE-D3": -1.26, "HSE06-D3": -1.06, "ωB97M-V": null}, "why_null": {"ωB97M-V": "This state may have a partly filled band, which a hybrid with full exchange at long range doesn't suit."}}, "log10_of_the_desorption_rate_per_s": {"about": "Only an estimate, which takes the binding energy for the barrier. Its prefactor of 1e16 per second is assumed, and could be off by two or three powers of ten. Each 0.1 eV of error in the energy is about another, and r²SCAN+rVV10 mostly binds too strongly, so the true rate is probably higher, and may lie outside the range. A reaction may come first.", "150 °C": {"r²SCAN+rVV10": 5, "range_over_the_functionals": [4, 9]}, "300 °C": {"r²SCAN+rVV10": 8, "range_over_the_functionals": [7, 11]}}, "in_r²SCAN+rVV10": {"geometry": {"about": "A bond here is a distance within 0.4 Å of the sum of two covalent radii, or 0.3 Å with H.", "binding": "2 of its C are each bonded to 1 Ti of the surface.", "bonds_to_the_surface": {"adsorbate C (which had bonds to 1 Ga and 3 H) to surface Ti (which had bonds to 5 O)": {"ang": [2.72, 2.73], "bond_index_ICOBI": [0.11, 0.11]}}, "height_of_its_lowest_Ga_over_the_outermost_O_ang": 1.35, "its_most_changed_bonds_free_and_adsorbed_ang": {"Ga–C": [[1.96, 1.997], [1.96, 1.997], [1.96, 1.952]]}, "largest_move_in_the_slab_but_for_H_ang": {"O": 0.14}, "shortest_distance_to_its_periodic_images_ang": 6.66}, "parts_of_the_energy_eV": {"straining_the_slab": 0.26, "straining_the_adsorbate": 0.48, "joining_the_two_in_those_shapes": -1.63}, "rVV10's_term_within_the_whole_eV": -0.51, "bader_charges_e": {"net_on_the_adsorbate's_atoms": 0.09, "at_its_closest_bonds_before_and_after": {"adsorbate C (which had bonds to 1 Ga and 3 H)": [-0.41, -0.52], "surface Ti (which had bonds to 5 O)": [2.33, 2.33]}}, "dipole_of_the_free_adsorbate_debye": 0.0, "shift_of_the_vacuum_level_on_adsorption_eV": -0.28, "other_relaxed_structures": [{"binding": "Its Ga is bonded to 1 O of the surface.", "closest_bonds": ["adsorbate Ga (which had bonds to 3 C) to surface O (which had bonds to 2 Ti), 2.27 Å"], "energy_from_the_same_zero_eV": -0.87}], "structure": {"about": "In Å, from the slab's nearest atom, with z along the outward normal.", "cell_ang": [[10.972, 0.0, 0.0], [3.312, 10.46, 0.0], [0.0, 0.0, 31.0]], "adsorbate": ["Ga 0.17 -0.23 2.30", "C -0.55 -2.10 2.34", "H -0.24 -2.28 3.38", "H -0.10 -2.95 1.82", "H -1.63 -2.15 2.33", "C -0.72 0.99 3.53", "H -1.80 0.98 3.40", "H -0.36 2.01 3.42", "H -0.48 0.65 4.54", "C 2.16 -0.11 2.34", "H 2.25 -0.46 3.38", "H 2.84 -0.79 1.82", "H 2.55 0.91 2.33"], "nearest_atoms_of_the_slab": ["O 0.00 0.00 0.00", "O 3.82 -2.71 0.95", "O 1.43 -4.46 0.95", "O 3.86 -0.23 -0.24", "O -0.95 -3.75 -0.24", "Ti -0.47 -1.89 -0.38", "Ti 1.94 -0.12 -0.38", "O -2.39 0.76 0.94", "O -0.01 2.51 0.94", "O 2.40 1.75 -0.16", "O -2.40 -1.76 -0.16", "O 1.46 -1.99 -0.23", "Ti 5.04 -1.87 -0.12", "Ti 0.27 -5.37 -0.12", "Ti -1.22 1.66 -0.15", "Ti 4.30 1.63 -0.49", "Ti -2.85 -3.61 -0.49", "Ti 2.65 -3.61 -0.12", "O 6.20 -0.98 0.95", "O -0.94 -6.21 0.95", "Ti -3.57 -0.12 -0.12", "Ti 1.19 3.37 -0.12"]}}, "orbital_levels_from_the_vacuum_eV": {"about": "A thin slab's edges differ from a thick crystal's, and may be those of either face. An empty level within 1.2 eV of the vacuum is left out.", "r²SCAN+rVV10": {"clean_slab_over_the_whole_zone": {"highest_filled": -7.53, "lowest_empty": -5.3}, "free_adsorbate": {"highest_filled": -6.41}, "clean_slab_on_the_mesh": {"highest_filled": -7.59, "lowest_empty": -5.22}, "with_the_adsorbate_on_the_mesh": {"highest_filled": -6.68, "lowest_empty": -4.91, "shares_of_those_on_the_adsorbate": [0.92, 0.0]}}, "HSE06": {"clean_slab_over_the_whole_zone": {"highest_filled": -8.26, "lowest_empty": -4.88}, "free_adsorbate": {"highest_filled": -7.02}, "clean_slab_on_the_mesh": {"highest_filled": -8.33, "lowest_empty": -4.82}, "with_the_adsorbate_on_the_mesh": {"highest_filled": -7.23, "lowest_empty": -4.53, "shares_of_those_on_the_adsorbate": [0.93, 0.0]}}}, "notes_on_the_results": {"doubts": ["In the product from another start the highest filled level lies on the slab, and in HSE06 is 3.3 eV above that of the clean one, when both are counted from the vacuum on the slab's far side. That is close to the clean one's gap on the relaxations' mesh (3.5 eV), given that a transfer of charge also shifts the bands. So electrons have probably gone into the slab's conduction band. That energy may then depend more than usual on the coverage and the functional, and a self-trapped state, which could be lower, wasn't searched for."]}, "runs_below": "They are those on the slab with its adsorbate, and any that ran out of memory. The references' had like inputs, and are left out with their warnings. The first steps were stopped after six on purpose, which the DFT code can call a failure.", "run_times": ["relaxations with a learned potential, and not DFT (139 atoms): 63 s on one shared H100.", "search for poses with the learned potential PET-MAD-S 1.6.0 and D3 (139 atoms): 856 s on 16 vCPUs (Intel Xeon).", "r²SCAN+rVV10 first steps from several poses in the DFT code, 4 runs (139 atoms): 703 to 2,245 s each on 8 vCPUs (AMD EPYC, Intel Xeon).", "r²SCAN+rVV10 relaxation, 6 runs (139 atoms): 123 to 1,575 s each on 8 vCPUs (AMD EPYC).", "r²SCAN+rVV10 single point, 4 runs (139 atoms): 443 to 1,831 s each on 16 vCPUs (AMD EPYC, Intel Xeon).", "r²SCAN+rVV10 relaxation (139 atoms): 1,453 s on 16 vCPUs (Intel Xeon).", "rev-vdW-DF2 and RPBE single points (139 atoms): 186 s on 8 vCPUs (AMD EPYC).", "HSE06 single point, 2 runs (139 atoms): 33 to 190 s each on one H200.", "ωB97M-V single point, 2 runs (139 atoms): 73 to 1,726 s each on one H200.", "rev-vdW-DF2 and RPBE single points (139 atoms): 2,191 s on 16 vCPUs (Intel Xeon).", "r²SCAN+rVV10 single point (139 atoms): 677 s on 32 vCPUs (AMD EPYC)."]}